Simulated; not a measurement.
{"formula": "Tl9AmSe6", "space_group": "I4/m", "property": "relaxed structure and formation energy", "method": {"name": "r²SCAN+rVV10", "program": "dft", "known_error": "On compounds of Pa to Cm in our tests, with or without rVV10, it missed over 50 measured formation enthalpies by 0.07 to 0.08 eV per atom and 147 volumes by 2.2% on average."}, "notes": ["DFT took every step of the relaxation. No distortion of lower symmetry was looked for, except any that an order of spins or orbitals brings, so the crystal may be unstable against one.", "The values with spin–orbit coupling rest on a further run, with no atom moved and the spins started along c. All the others leave it out. With Pa to Cm we haven't tested the coupling's effect on the formation energy against measurement, and it can differ much between functionals and between programs.", "The hull is built from a list of measured and predicted phases of these elements, in the same method. Most of those were relaxed by a learned potential and then loosely by DFT, which in a few left the potential's cell as it was.", "In our tests the cohesive energies of Th to Cm missed by up to 1 eV per atom.", "Without spin–orbit coupling, which lowers free atoms of Tl, Pb, Bi and Po, the cohesive energy is too high.", "The density takes Am's mass number as 243.", "A label such as Tl1 counts that element's sites, in the structure's order.", "Our list of phases has no other structure of this formula, so none was compared.", "Nearly all the compounds of Am from which the hull is built are copies of like elements' compounds, so a missing competing phase is likelier than usual.", "A partly filled 5f shell has several states in r²SCAN, and a calculation can end in one that is up to 0.1 eV per atom above the lowest, with another gap and another ranking of the magnetic orders. In our tests, r²SCAN's volumes for metals with moments on americium ran from 4 to 15% too large. In our tests against measurement, r²SCAN bound trivalent americium too weakly, by about 0.8 eV for each Am atom, and tetravalent by 0.4. So it can make americium divalent where it really isn't.", "The moments on americium are the spins alone, without the orbital moment. In trivalent americium, the usual kind, the orbital moment cancels the spin, so americium may really have no moment.", "Americium has no stable isotope, so this crystal is radioactive.", "r²SCAN+rVV10 can give a metal moments that are too large, or that the real one lacks, and can choose the wrong order."], "caution": "Some of these results are doubtful; see the notes after them.", "structure": {"cell": {"a": 8.518, "c": 12.625}, "sites": [["Tl", "2a", 0, 0, 0], ["Tl", "16i", 0.1485, 0.3499, 0.3441], ["Am", "2b", 0, 0, 0.5], ["Se", "4e", 0, 0, 0.271], ["Se", "8h", 0.1772, 0.3528, 0]], "relaxed_in": "r²SCAN+rVV10", "before_relaxation": {"source": "a guess, made by putting other elements into another crystal's structure, with its cell estimated from like compounds, by learned potentials and a fit to DFT's volumes", "space_group": "I4/m", "cell": {"a": 8.621, "c": 13.184}, "sites": [["Tl", "2a", 0, 0, 0], ["Tl", "16i", 0.1287, 0.3318, 0.3453], ["Am", "2b", 0, 0, 0.5], ["Se", "4e", 0, 0, 0.2797], ["Se", "8h", 0.1913, 0.3527, 0]]}}, "values": {"formation_energy_eV_per_atom": -0.644, "energy_above_hull_meV_per_atom": 11, "cohesive_energy_eV_per_atom": 3.14, "band_gap_eV": 0.0, "states_at_fermi_level_per_eV_per_atom": 0.09, "unenhanced_sommerfeld_coefficient_mJ_per_K2_per_mol_of_atoms": 0.22, "density_g_per_cm3": 9.27, "volume_Å3_per_atom": 28.62, "magnetic_order": "antiferromagnetic", "kind_of_order_is_decided_in_this_method": false, "net_moment_μB_per_formula_unit": 0.0, "formation_energy_with_spin_orbit_eV_per_atom": -0.583, "band_gap_with_spin_orbit_eV": 0.0, "states_at_fermi_level_with_spin_orbit_per_eV_per_atom": 0.18, "dimensions_of_bonding": 3, "is_polar": false, "nearest_neighbours_Å": {"Am–Se": 2.89, "Tl–Se": 3.01}, "neighbours": {"Tl1": "6 Se (4 at 3.36 and 2 at 3.42 Å) [TlSe₆ octahedron]", "Tl2": "5 Se at 3.01 to 3.57 Å and 4 Tl (1 at 3.40, 2 at 3.48 and 1 at 3.60 Å)", "Am": "6 Se (2 at 2.89 and 4 at 3.02 Å) [AmSe₆ octahedron]", "Se1": "1 Am at 2.89 Å and 9 Tl (4 at 3.37, 1 at 3.42 and 4 at 3.57 Å)", "Se2": "7 Tl at 3.01 to 3.41 Å and 1 Am at 3.02 Å"}, "shortest_distances_of_other_pairs_Å": {"Tl–Am": 3.79}, "lowest_mixture_of_other_formulas": [{"formula": "Tl2Se", "space_group": "P3", "share_of_atoms": 0.75, "formation_energy_eV_per_atom": -0.424, "structure_is_by_analogy": true}, {"formula": "TlAmSe2", "space_group": "R-3m", "share_of_atoms": 0.25, "formation_energy_eV_per_atom": -1.347, "structure_is_by_analogy": true}], "energy_above_that_mixture_meV_per_atom": 11}, "notes_on_the_results": {"notes": ["The states at the Fermi level are averaged over about 0.1 eV. Its bands overlap so little that this average may be what gives it most of them, so they and the Sommerfeld coefficient are only rough.", "Through its 6 Se, Tl1 shares faces with 8 Tl, and corners with 16 Tl (Tl–Se–Tl 106 to 132°) and 6 Am. Through its 5 Se, Tl2 shares faces with 2 Tl and 1 Am, edges with 7 Tl, and corners with 14 Tl (Tl–Se–Tl 60 to 153°) and 2 Am. Through its 6 Se, Am shares faces with 8 Tl, and corners with 22 Tl.", "The formation energy is relative to hcp Tl, double hcp Am (antiferromagnetic in r²SCAN+rVV10, unlike the real metal) and trigonal Se.", "The magnetic order is undecided, since the lowest states are too close to rank with confidence.", "It has no gap, as the valence and conduction bands overlap, by at least 0.09 eV. DFT can miss strong correlation in the 5f bands of americium, so the real states at the Fermi level may be quite different.", "With spin–orbit coupling it has no gap, as the valence and conduction bands overlap by at least 0.06 eV. Without it there is none, as they overlap by at least 0.09 eV. The two overlaps come from different k-points, so a change in them needn't all be the coupling's.", "Its bands, in r²SCAN+rVV10, touch or overlap only slightly, and that functional can close a real gap."]}, "run_times": {"relaxation_and_ground_state": ["r²SCAN+rVV10 single point (16 atoms, 3×3×3 k-mesh, spin-polarised): 57 s on 4 vCPUs (AMD EPYC).", "r²SCAN+rVV10 single point, 5 runs (spin-polarised, light settings): from 38 s (16 atoms, 5×5×5 k-mesh) to 2.2 min (32 atoms, 64 k-points) on 16 vCPUs (Intel Xeon), summing to 6.1 min.", "r²SCAN+rVV10 relaxation, 5 runs (spin-polarised): from 65 s (16 atoms, 6×6×6 k-mesh, 3 steps) to 94 min (32 atoms, 108 k-points, 3 steps) on 16 vCPUs, summing to 1.8 h.", "r²SCAN+rVV10 single point with band energies, 2 runs (32 atoms, 108 k-points, spin-polarised): 17 min (bands at 132 k-points) and 20 min (bands at 14 k-points) on 16 vCPUs (Intel Xeon).", "r²SCAN+rVV10 single point with density of states (32 atoms, 24 k-points, 192-point k-mesh for the density of states, spin-polarised): 3.1 min on 16 vCPUs (AMD EPYC).", "r²SCAN+rVV10+SOC single point with density of states (32 atoms, 24 k-points, 192-point k-mesh for the density of states): 1.7 h on 16 vCPUs (AMD EPYC).", "r²SCAN+rVV10+SOC single point with band energies (32 atoms, 24 k-points, bands at 12 k-points): 75 min on 16 vCPUs (AMD EPYC).", "Together these used 88 vCPU-hours."]}}